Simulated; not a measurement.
{"formula": "La2Pd4Zn5", "space_group": "Fmmm", "property": "plasma frequency and Fermi velocity", "method": {"name": "r²SCAN", "program": "The DFT code and BoltzTraP2 26.3.1", "known_error": "In our tests on 28 metals, its plasma frequencies missed the measured ones by 13% in the median and were mostly too high, most of all in the magnets Fe and FeSn, at 1.7 and 2.6 times the measured."}, "notes": ["BoltzTraP2 interpolated the bands from 1330 irreducible k-points. The sums over the Fermi surface are at 300 K, without spin–orbit coupling. The plasma frequency is Drude's, unscreened. All electrons are taken to have one mean free path λ, which isn't calculated. Correlations that make electrons heavier are left out."], "values": {"plasma_frequency_eV": 3.19, "rms_fermi_velocity_1e5_m_per_s": 4.11, "resistivity_times_mean_free_path_1e-16_ohm_m2": 21.7, "lowest_plasma_frequency_eV": 2.83, "highest_plasma_frequency_eV": 3.56, "resistivity_times_mean_free_path_along_best_axis_1e-16_ohm_m2": 19.2, "resistivity_times_mean_free_path_along_worst_axis_1e-16_ohm_m2": 25.8}, "structure": {"cell": {"a": 5.303, "b": 9.528, "c": 16.486}, "sites": [["La", "8i", 0, 0, 0.3547], ["Pd", "16m", 0, 0.1585, 0.1271], ["Zn", "4a", 0, 0, 0], ["Zn", "8e", 0.25, 0.25, 0], ["Zn", "8f", 0.25, 0.25, 0.25]], "relaxed_in": "r²SCAN", "starting_structure": "a calculated one from the Alexandria database"}, "ground_state": {"method": "r²SCAN", "program": "dft", "energy_above_hull_meV_per_atom": 13, "magnetic_order": "none"}, "notes_on_the_results": {"notes": ["The plasma frequency is 3.56 eV along c, 3.12 along b and 2.83 along a, with a root mean square of 3.19. On their own k-mesh, these sums have 0.43 states per eV and atom at the Fermi level.", "The resistivity times λ is 19.2 × 10⁻¹⁶ Ω m² along c, 21.0 along b and 25.8 along a, with a harmonic mean of 21.7."]}, "run_times": {"this_property": ["r²SCAN single point with band energies, 7 runs (11 atoms, 240 k-points): from 11 s (bands at 72 k-points) to 47 s (bands at 1,330 k-points) on 16 vCPUs (AMD EPYC), summing to 2.7 min.", "BoltzTraP2, band interpolation and Boltzmann transport, 4 runs (11 atoms, 5 bands): from 3 s (72 irreducible k-points) to 11 s (1,330 irreducible k-points) on 4 vCPUs (AMD EPYC), summing to 20 s.", "Together these used 45 vCPU-minutes."]}}